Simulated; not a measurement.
{"series": "The Al vacancy on CoAl (CsCl type)", "what_changes": "the face", "about": "These values are gathered from the members' own records, and the series may have further members that aren't given here. A pair of members is compared in the methods that have both. The methods disagree on it if two put it in opposite orders, each by more than any stated margin, and it's otherwise too close to tell if one is within that margin. Signs are counted likewise. A percentage is null where the mean size is within the margin. Agreement between methods doesn't show that they're right.", "quantities": [{"quantity": "its migration barrier in the easiest direction, in eV", "methods_and_checks": ["Plane-wave DFT, on the structures of each member's meta-GGA, which began from a learned potential's search. PBEsol and RPBE are single points. A migration barrier is the highest saddle of the lowest route found on which the defect advances without end, over the lowest form that has the same atoms, which needn't lie on that route. The faces are bare and relaxed, and are ideal cuts unless a note says otherwise. A plane's energy here is the mean of an ideal cut's two sides, so a single face of another plane can be lower. This method missed its lab check. The main method differed from 11 measured barriers of a metal's own adatom, on faces of Al, Cu, Ir, Rh and W, by 22% on average (9 too high), and gave no value for 1 more. Our limit for passing is 20%. Vacancies, formation energies and compounds' faces are unchecked."], "members": [{"member": "(100)"}, {"member": "(110)"}, {"member": "(111)"}, {"member": "(210)"}, {"member": "(211)"}]}, {"quantity": "its activation energy in the easiest direction, with its effective formation from the bulk at the exact composition, in eV", "methods_and_checks": ["Plane-wave DFT, on the structures of each member's meta-GGA, which began from a learned potential's search. PBEsol and RPBE are single points. A migration barrier is the highest saddle of the lowest route found on which the defect advances without end, over the lowest form that has the same atoms, which needn't lie on that route. The faces are bare and relaxed, and are ideal cuts unless a note says otherwise. A plane's energy here is the mean of an ideal cut's two sides, so a single face of another plane can be lower. This method missed its lab check. The main method differed from 11 measured barriers of a metal's own adatom, on faces of Al, Cu, Ir, Rh and W, by 22% on average (9 too high), and gave no value for 1 more. Our limit for passing is 20%. Vacancies, formation energies and compounds' faces are unchecked."], "members": [{"member": "(110)"}, {"member": "(111)"}, {"member": "(210)"}, {"member": "(211)"}]}]}